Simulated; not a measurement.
{"formula": "RbLu2CuSe3S", "space_group": "Cmcm", "property": "electric field gradients and quadrupole couplings", "method": {"name": "r²SCAN", "program": "dft", "known_error": "In our tests on 74 crystals, 83 quadrupole couplings of various elements lay typically 10% from the measured ones, and within 25% four times in five, though small ones can be far off."}, "notes": ["The gradients are for atoms at rest. Vzz is the tensor's principal value of largest size. A coupling is the size of eQVzz/h, for the isotope's tabulated quadrupole moment Q (Stone, IAEA, INDC(NDS)-0833, 2021). A site's number counts its element's sites in the structure's order.", "Spin–orbit coupling is left out, which can move the gradients at and beside Lu. In our tests it moved some heavy elements' by next to nothing, and Bi's in Bi₂Se₃ by over half.", "The remaining notes are on the crystal's structure and ground state.", "r²SCAN puts Cu's and Ag's filled d levels too high, so such a compound's gap is typically 0.6 to 1.1 eV too narrow, and can close."], "caution": "Some of these results are doubtful; see the notes after them.", "values": {"sites": {"Rb": {"Vzz_1e21_V_per_m2": -1.75, "asymmetry": 0.06, "isotope": "87Rb", "quadrupole_coupling_size_MHz": 5.66, "highest_NQR_line_MHz": 2.83}, "Lu": {"Vzz_1e21_V_per_m2": 2.14, "asymmetry": 0.01, "isotope": "175Lu", "quadrupole_coupling_size_MHz": 180, "highest_NQR_line_MHz": 38.6}, "Cu": {"Vzz_1e21_V_per_m2": -3.37, "asymmetry": 0.95, "Vzz_axis": "along a", "isotope": "63Cu", "quadrupole_coupling_size_MHz": 17.9, "highest_NQR_line_MHz": 10.2}, "Se1": {"Vzz_1e21_V_per_m2": -8.02, "asymmetry": 0.27}, "Se2": {"Vzz_1e21_V_per_m2": 8.94, "asymmetry": 0.06}, "S": {"Vzz_1e21_V_per_m2": 4.93, "asymmetry": 0.36, "isotope": "33S", "quadrupole_coupling_size_MHz": 8.28, "highest_NQR_line_MHz": 4.23}}}, "structure": {"cell": {"a": 4.02, "b": 13.915, "c": 14.011}, "sites": [["Rb", "4c", 0, 0.1022, 0.25], ["Lu", "8f", 0, 0.3658, 0.0678], ["Cu", "4c", 0, 0.8391, 0.25], ["Se", "4a", 0, 0, 0], ["Se", "8f", 0, 0.2642, 0.6087], ["S", "4c", 0, 0.4224, 0.25]], "relaxed_in": "r²SCAN", "starting_structure": "a calculated one from the Open Quantum Materials Database"}, "ground_state": {"method": "r²SCAN", "program": "dft", "energy_above_hull_meV_per_atom": 2, "magnetic_order": "none"}, "notes_on_the_results": {"notes": ["By Löwdin's projections, Cu's d orbitals hold 9.79 electrons, and dxy + dx²−y² − (dxz + dyz)/2 − dz² is 0.00, with z along the axis of Vzz. These counts move charge from anions to cations, so they compare only between sites with like neighbours, and to about 0.03 electron. A positive imbalance makes Vzz more positive, but uneven p orbitals, which aren't counted, often outweigh it.", "Where the asymmetry is near 1, Vzz's sign and axis say little."]}, "run_times": {"this_property": ["r²SCAN single point with electric field gradients (16 atoms, 96 k-points): 1.8 min on 4 vCPUs (Intel Xeon).", "r²SCAN single point (16 atoms, 96 k-points): 95 s on 4 vCPUs (Intel Xeon).", "Together these used 14 vCPU-minutes."]}}